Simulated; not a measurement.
{"formula": "Ta2FePdSn2", "space_group": "I-42d", "property": "infrared spectrum", "method": {"name": "r²SCAN, from the harmonic vibrations at Γ and the Born charges", "program": "dft", "known_error": "In our tests of r²SCAN on 200 measured infrared and Raman lines of 41 crystals, half of the frequencies were within 1.6% and nine in ten within 7%, soft ones worst, but no intensity was compared with a measurement."}, "notes": ["By symmetry, the optical modes are 2A1 + 4B1, seen in Raman spectra alone; 5B2 + 9E, seen in both Raman and infrared spectra; and 4A2, seen in neither.", "The lines are at their harmonic, transverse frequencies. Stability away from Γ wasn't calculated. Intensities are areas, averaged over directions and for a mole of the formula as it's written. A relative one has the largest as 100, and is null where symmetry forbids the line. Brackets give the direction of the field that is absorbed. Only the main shares of the kinetic energy are given.", "The values leave out spin–orbit coupling.", "The remaining notes are on the crystal's structure and ground state.", "r²SCAN puts the magnetic metals Cr, Fe and Co too low in energy beside many of their compounds, so one that has been made can seem unstable, most of all where that element is among its competing phases.", "In an intermetallic compound, boride, carbide or silicide of a transition metal, the gap in r²SCAN can be too wide as well as too narrow."], "caution": "Some of these results are doubtful; see the notes after them.", "structure": {"cell": {"a": 6.09, "c": 12.065}, "sites": [["Ta", "8d", 0.2307, 0.25, 0.125], ["Fe", "4a", 0, 0, 0], ["Pd", "4b", 0, 0, 0.5], ["Sn", "8d", 0.7572, 0.25, 0.125]], "relaxed_in": "r²SCAN", "starting_structure": "a calculated one from the Open Quantum Materials Database"}, "values": {"infrared_active_lines": 14, "strongest_line_cm-1": 278, "its_intensity_km_per_mol": 1368, "total_intensity_km_per_mol": 3997, "highest_polar_longitudinal_frequency_cm-1": 314, "lines": [{"frequency_cm-1": 96, "symmetry": "B2 (∥ c)", "relative_intensity": 3, "raman_active": true, "kinetic_energy": "Ta 55%, Sn 40%"}, {"frequency_cm-1": 96, "symmetry": "A2", "relative_intensity": null, "raman_active": false, "kinetic_energy": "Ta 64%, Sn 36%"}, {"frequency_cm-1": 99, "symmetry": "E (⊥ c)", "relative_intensity": 0, "raman_active": true, "kinetic_energy": "Ta 50%, Sn 41%"}, {"frequency_cm-1": 102, "symmetry": "B1", "relative_intensity": null, "raman_active": true, "kinetic_energy": "Ta 53%, Sn 41%"}, {"frequency_cm-1": 102, "symmetry": "A2", "relative_intensity": null, "raman_active": false, "kinetic_energy": "Ta 63%, Sn 37%"}, {"frequency_cm-1": 106, "symmetry": "A1", "relative_intensity": null, "raman_active": true, "kinetic_energy": "Ta 62%, Sn 38%"}, {"frequency_cm-1": 135, "symmetry": "E (⊥ c)", "relative_intensity": 4, "raman_active": true, "kinetic_energy": "Ta 71%, Sn 17%"}, {"frequency_cm-1": 136, "symmetry": "E (⊥ c)", "relative_intensity": 6, "raman_active": true, "kinetic_energy": "Sn 39%, Ta 34%, Pd 26%"}, {"frequency_cm-1": 143, "symmetry": "B2 (∥ c)", "relative_intensity": 4, "raman_active": true, "kinetic_energy": "Ta 37%, Pd 36%, Sn 22%"}, {"frequency_cm-1": 152, "symmetry": "B1", "relative_intensity": null, "raman_active": true, "kinetic_energy": "Pd 45%, Ta 33%, Sn 16%"}, {"frequency_cm-1": 155, "symmetry": "E (⊥ c)", "relative_intensity": 0, "raman_active": true, "kinetic_energy": "Sn 46%, Ta 30%, Pd 18%"}, {"frequency_cm-1": 170, "symmetry": "E (⊥ c)", "relative_intensity": 9, "raman_active": true, "kinetic_energy": "Ta 49%, Sn 39%"}, {"frequency_cm-1": 171, "symmetry": "B2 (∥ c)", "relative_intensity": 5, "raman_active": true, "kinetic_energy": "Sn 51%, Ta 47%"}, {"frequency_cm-1": 194, "symmetry": "A2", "relative_intensity": null, "raman_active": false, "kinetic_energy": "Sn 62%, Ta 38%"}, {"frequency_cm-1": 208, "symmetry": "A1", "relative_intensity": null, "raman_active": true, "kinetic_energy": "Sn 62%, Ta 38%"}, {"frequency_cm-1": 208, "symmetry": "A2", "relative_intensity": null, "raman_active": false, "kinetic_energy": "Sn 65%, Ta 35%"}, {"frequency_cm-1": 209, "symmetry": "E (⊥ c)", "relative_intensity": 9, "raman_active": true, "kinetic_energy": "Pd 61%, Sn 27%"}, {"frequency_cm-1": 223, "symmetry": "E (⊥ c)", "relative_intensity": 9, "raman_active": true, "kinetic_energy": "Pd 50%, Sn 42%"}, {"frequency_cm-1": 224, "symmetry": "B1", "relative_intensity": null, "raman_active": true, "kinetic_energy": "Pd 47%, Sn 40%"}, {"frequency_cm-1": 225, "symmetry": "B2 (∥ c)", "relative_intensity": 7, "raman_active": true, "kinetic_energy": "Pd 47%, Sn 41%"}, {"frequency_cm-1": 247, "symmetry": "B2 (∥ c)", "relative_intensity": 81, "raman_active": true, "kinetic_energy": "Fe 82%"}, {"frequency_cm-1": 253, "symmetry": "E (⊥ c)", "relative_intensity": 55, "raman_active": true, "kinetic_energy": "Fe 87%"}, {"frequency_cm-1": 278, "symmetry": "E (⊥ c)", "relative_intensity": 100, "raman_active": true, "kinetic_energy": "Fe 88%"}, {"frequency_cm-1": 283, "symmetry": "B1", "relative_intensity": null, "raman_active": true, "kinetic_energy": "Fe 93%"}]}, "ground_state": {"method": "r²SCAN", "program": "dft", "energy_above_hull_meV_per_atom": 71, "magnetic_order": "none"}, "notes_on_the_results": {"notes": ["The second strongest line, at 247 cm⁻¹, is 81% as strong as the strongest, so a small error could make them change places.", "The Born charges, as means over directions and each element's atoms, are 4.12 for Ta, −7.27 for Fe, −4.30 for Pd and 1.67 for Sn. A line's dipole needn't follow from the mean Born charges, since their principal values run from 3.07 to 5.34 for Ta."]}, "run_times": {"this_property": ["r²SCAN DFPT Γ-point phonons, permittivity and Born charges with their ground state (12 atoms, 5×5×5 k-mesh, further k-points of its own for the field's response): 2.0 min on 16 vCPUs (Intel Xeon)."]}}